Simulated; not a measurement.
{"formula": "Ca3C3Cl2", "space_group": "Cmcm", "property": "band gap under pressure", "method": {"name": "r²SCAN, from cells of slightly less and more volume with the shape and atoms relaxed, at 0 K", "program": "dft", "known_error": "In our tests of r²SCAN on nine mostly stiff crystals without moments, the gap's dE/d ln V was on average 1.0 eV from the measured one and its dE/dP 7 meV per GPa, though a soft crystal's error per GPa can be many times that."}, "notes": ["The remaining notes are on the crystal's structure and ground state.", "The gap in r²SCAN is typically 20 to 30% too narrow, by our tests."], "caution": "Some of these results are doubtful; see the notes after them.", "values": {"gap_slope_with_pressure_meV_per_GPa": -2.1, "gap_slope_with_log_volume_eV": 0.13, "least_direct_gap_slope_with_log_volume_eV": -0.15, "hydrostatic_bulk_modulus_GPa": 61.6}, "structure": {"cell": {"a": 3.835, "b": 13.404, "c": 11.508}, "sites": [["Ca", "4c", 0, 0.1215, 0.25], ["Ca", "8f", 0, 0.3438, 0.0611], ["C", "4c", 0, 0.7428, 0.25], ["C", "8f", 0, 0.2671, 0.6353], ["Cl", "4a", 0, 0, 0], ["Cl", "4c", 0, 0.4709, 0.25]], "relaxed_in": "r²SCAN", "starting_structure": "a calculated one from the Materials Project"}, "ground_state": {"method": "r²SCAN", "program": "dft", "energy_above_hull_meV_per_atom": 0, "band_gap_eV": 1.54, "magnetic_order": "none"}, "notes_on_the_results": {"notes": ["With 2% less and more volume (steps of 0.02 in ln V), and the shape and atoms relaxed, the pressure changes by +1.28 and −1.18 GPa, which is a bulk modulus of 61.6 GPa. Each 1% of volume changes a by 0.36%, b by 0.40% and c by 0.24%.", "The r²SCAN gap changes by −3 meV when squeezed and by +2 meV when stretched, so dE/d ln V is 0.13 eV and dE/dP is −2.1 meV per GPa.", "The least direct gap changes by +2 meV when squeezed and by −4 meV when stretched, so its dE/d ln V is −0.15 eV and its dE/dP is 2.4 meV per GPa.", "A slope of under 1 eV in the volume is within the method's error, so even its sign is unsure."]}, "run_times": {"this_property": ["r²SCAN relaxation in a fixed cell, 6 runs (16 atoms, 180 k-points): from 10 s (2 steps) to 18 s (4 steps) on 16 vCPUs (AMD EPYC), summing to 82 s.", "r²SCAN single point with band energies, 3 runs (16 atoms, 40 k-points, bands at 31 k-points): 16 to 18 s each on 4 vCPUs (AMD EPYC), summing to 51 s.", "Together these used 25 vCPU-minutes."]}}